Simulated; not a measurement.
{"formula": "La2Au5Al8Si2", "space_group": "Cmmm", "property": "relaxed structure and formation energy", "method": {"name": "r²SCAN", "program": "our DFT code", "known_error": "On alloys and other crystals with few anions or none in our tests, it missed measured formation enthalpies by 0.05 eV per atom and volumes by 1.5% on average. Its competing phases and elements may have used any of our builds. Put on one zero, their energies agreed within 0.13 meV per atom in nine of ten, but about one magnetic run in fifty ended in another state."}, "notes": ["A learned potential took the relaxation's first steps, and DFT finished it. No distortion of lower symmetry was looked for, except any that an order of spins or orbitals brings, so the crystal may be unstable against one.", "The values with spin–orbit coupling rest on a further run, with no atom moved. All the others leave it out. In our tests on six compounds, our DFT code and VASP differed by 0.01 eV per atom on average in the coupling's effect on the formation energy.", "The hull is built from a list of measured and predicted phases of these elements, in the same method. Most of those were relaxed by a learned potential and then loosely by DFT, which in a few left the potential's cell as it was.", "In our tests the cohesive energies of 22 transition metals missed by 0.4 eV per atom on average, and a compound carries its elements' errors in proportion.", "The states at the Fermi level are averaged over about 0.1 eV.", "A label such as Au1 counts that element's sites, in the structure's order.", "The formation energy is relative to double hcp La, fcc Au, fcc Al and diamond Si.", "Our list of phases has no other structure of this formula, so none was compared."], "values": {"formation_energy_eV_per_atom": -0.668, "energy_above_hull_meV_per_atom": 1, "cohesive_energy_eV_per_atom": 4.38, "band_gap_eV": 0.0, "states_at_fermi_level_per_eV_per_atom": 0.35, "unenhanced_sommerfeld_coefficient_mJ_per_K2_per_mol_of_atoms": 0.83, "density_g_per_cm3": 7.69, "volume_Å3_per_atom": 19.5, "magnetic_order": "none", "formation_energy_with_spin_orbit_eV_per_atom": -0.705, "band_gap_with_spin_orbit_eV": 0.0, "states_at_fermi_level_with_spin_orbit_per_eV_per_atom": 0.33, "dimensions_of_bonding": 3, "is_polar": false, "nearest_neighbours_Å": {"Si–Si": 2.45, "Au–Si": 2.49, "Au–Al": 2.59, "La–Si": 3.21}, "neighbours": {"La": "6 Si (2 at 3.21 and 4 at 3.26 Å), 4 Au at 3.30 Å and 4 Al (2 at 3.49 and 2 at 3.50 Å)", "Au1 and Au2": "8 Al at 2.60 to 2.62 Å [cube]", "Au3": "1 Si at 2.49 Å, 4 Al (2 at 2.59 and 2 at 2.60 Å) and 4 La at 3.30 Å", "Al1 and Al4": "4 Au at 2.59 to 2.61 Å, 5 Al at 2.94 to 3.04 Å and 2 La at 3.49 to 3.50 Å", "Al2 and Al3": "4 Au at 2.60 to 2.62 Å and 6 Al at 2.94 to 3.04 Å", "Si": "2 Si at 2.45 Å, 1 Au at 2.49 Å and 6 La (2 at 3.21 and 4 at 3.26 Å)"}, "lowest_mixture_of_other_formulas": [{"formula": "La2Au3Al4Si2", "space_group": "Cmmm", "share_of_atoms": 0.647, "formation_energy_eV_per_atom": -0.77, "structure_is_by_analogy": true}, {"formula": "AuAl2", "space_group": "Fm-3m", "share_of_atoms": 0.353, "formation_energy_eV_per_atom": -0.483, "structure_is_from": "the Materials Project"}], "energy_above_that_mixture_meV_per_atom": 1}, "structure": {"cell": {"a": 4.279, "b": 35.944, "c": 4.311}, "sites": [["La", "4i", 0, 0.2004, 0], ["Au", "2c", 0.5, 0, 0.5], ["Au", "4i", 0, 0.0824, 0], ["Au", "4j", 0, 0.3357, 0.5], ["Al", "4i", 0, 0.3763, 0], ["Al", "4i", 0, 0.4587, 0], ["Al", "4j", 0, 0.0418, 0.5], ["Al", "4j", 0, 0.1236, 0.5], ["Si", "4j", 0, 0.2665, 0.5]], "relaxed_in": "r²SCAN", "before_relaxation": {"source": "a guess, made by putting other elements into another crystal's structure, and relaxing or resizing it with learned potentials", "space_group": "Cmmm", "cell": {"a": 4.283, "b": 35.897, "c": 4.325}, "sites": [["La", "4i", 0, 0.2015, 0], ["Au", "2c", 0.5, 0, 0.5], ["Au", "4i", 0, 0.0831, 0], ["Au", "4j", 0, 0.3357, 0.5], ["Al", "4i", 0, 0.3756, 0], ["Al", "4i", 0, 0.4589, 0], ["Al", "4j", 0, 0.0416, 0.5], ["Al", "4j", 0, 0.1242, 0.5], ["Si", "4j", 0, 0.2668, 0.5]]}}, "notes_on_the_results": {"notes": ["The relaxed crystal is itself among the listed phases, one built by analogy with a form of Th₂Au₅Al₈Si₂.", "No lower state came from starting with parallel spins."]}, "run_times": {"relaxation_and_ground_state": ["The learned potential PET-MAD, first guess at the structure, which DFT may not use (17 atoms): 12 s on 4 vCPUs (AMD EPYC).", "Our DFT code, r²SCAN single point, 2 runs (17 atoms): 18 s (140 k-points, light settings) and 29 s (60 k-points, spin-polarised) on 4 vCPUs (AMD EPYC).", "Our DFT code, r²SCAN single point, 3 runs (17 atoms): from 11 s (140 k-points, spin-polarised, light settings) to 15 s (480 k-points) on 16 vCPUs (AMD EPYC), summing to 38 s.", "Our DFT code, r²SCAN relaxation, 2 runs (17 atoms, 5 steps): 18 s (140 k-points) and 27 s (480 k-points) on 16 vCPUs (AMD EPYC).", "Our DFT code, r²SCAN single point with band energies (17 atoms, 160 k-points, bands at 166 k-points): 17 s on 16 vCPUs (AMD EPYC).", "Our DFT code, r²SCAN single point with density of states (17 atoms, 100 k-points, 800-point k-mesh for the density of states): 18 s on 16 vCPUs (AMD EPYC).", "Our DFT code, r²SCAN+SOC single point with density of states (17 atoms, 100 k-points, 800-point k-mesh for the density of states): 61 s on 16 vCPUs (AMD EPYC).", "Together these used 52 vCPU-minutes."]}}